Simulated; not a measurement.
{"formula": "FrCo2F6", "space_group": "Imma", "property": "a calculation that gave no result", "of": {"calculation": "magnetocrystalline anisotropy", "settings": {"functional": "r2SCAN", "self-consistent": false}}, "method": {"name": "magnetocrystalline anisotropy, for the crystal as relaxed in r²SCAN+U (U = 2.3 eV on Co)", "program": "dft"}, "notes": ["The remaining notes are on the crystal's structure and ground state.", "Nearly all the compounds of Fr from which the hull is built are copies of like elements' compounds, so a missing competing phase is likelier than usual.", "In our tests on five chlorides and bromides, the gap in r²SCAN with a U was up to 1.5 eV too narrow. We have tested no fluoride, whose gap may be several eV too narrow.", "r²SCAN+U can choose the wrong magnetic order, or give one to a crystal that really has none."], "caution": "The crystal's structure or ground state is in some doubt; see the notes after the results.", "structure": {"cell": {"a": 7.382, "b": 7.405, "c": 10.308}, "sites": [["Fr", "4e", 0, 0.25, 0.6253], ["Co", "4a", 0, 0, 0], ["Co", "4c", 0.25, 0.25, 0.25], ["F", "4e", 0, 0.25, 0.3148], ["F", "4e", 0, 0.25, 0.9291], ["F", "16j", 0.2002, 0.0642, 0.1282]], "relaxed_in": "r²SCAN+U (U = 2.3 eV on Co)", "starting_structure": "a guess, made by putting other elements into another crystal's structure, with its cell estimated from like compounds, by learned potentials and a fit to DFT's volumes"}, "ground_state": {"method": "r²SCAN+U", "program": "dft", "energy_above_hull_meV_per_atom": 0, "magnetic_order": "ferrimagnetic", "kind_of_order_is_decided_in_this_method": false}, "notes_on_the_results": {"notes": ["The anisotropy is not settled, since the spins' response to spin–orbit coupling comes out unstable. An unstable response may be the method's fault, or the calculated collinear order may be no minimum.", "The remaining notes are on the crystal's structure and ground state.", "The magnetic order is undecided, since the lowest states are too close to rank with confidence.", "The gap depends on the order: in r²SCAN+U and on the same k-points, another state, with opposed spins and no net moment, has a gap that is 0.36 eV wider.", "Against the structure on which the magnetic orders were first compared, the lowest one's relaxation shifts atoms by up to 0.08 Å."]}, "run_times": {"this_calculation": ["r²SCAN single point with force-theorem magnetic anisotropy, stopped by an error, 3 runs (18 atoms, 60 k-points, spin-polarised): 82 s to 6.5 min each on 16 vCPUs, summing to 11 min."]}}